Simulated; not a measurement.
{"formula": "Cs4Ce3YS8", "space_group": "R-3m", "property": "electric field gradients and quadrupole couplings", "method": {"name": "r²SCAN+rVV10", "program": "dft", "known_error": "In our tests on 74 crystals, none a known magnet or with a U, 83 quadrupole couplings lay typically 10% from the measured ones, but small ones can be far off, and in four salts with nearly degenerate d orbitals Fe's Mössbauer splittings were mostly 1.6 to 3 times too large."}, "notes": ["The gradients are for atoms at rest. Vzz is the tensor's principal value of largest size. A coupling is the size of eQVzz/h, for the isotope's tabulated quadrupole moment Q (Stone, IAEA, INDC(NDS)-0833, 2021). A site's number counts its element's sites in the structure's order.", "Spin–orbit coupling is left out, which can move the gradients at and beside Ce. In our tests it moved some heavy elements' by next to nothing, and Bi's in Bi₂Se₃ by over half.", "The gradients are those of the magnetic state, whose order, uneven filling of the orbitals or slight distortion can give a site a gradient or an asymmetry that the structure's symmetry forbids. Where it makes a site's atoms differ, the largest is given. An NQR line leaves out the hyperfine field of that order, which would split it.", "The remaining notes are on the crystal's structure and ground state.", "r²SCAN leaves the 4f electron of trivalent Ce at the Fermi level, which can make an insulator a metal. A partly filled 4f shell has several states in r²SCAN, and a calculation can end in one that is up to 0.1 eV per atom above the lowest.", "Beside the open 4f shell of trivalent Ce, Eu or Yb, the gap in r²SCAN+rVV10 usually opens at the 4f levels, and was 4 to 8 times too narrow in our tests on five oxides.", "r²SCAN+rVV10 can choose the wrong magnetic order, or give one to a crystal that really has none."], "caution": "The crystal's structure or ground state is in some doubt; see the notes after the results.", "structure": {"cell": {"a": 8.417, "c": 24.092}, "sites": [["Cs", "3a", 0, 0, 0], ["Cs", "9e", 0.5, 0, 0], ["Ce", "9d", 0.5, 0, 0.5], ["Y", "3b", 0, 0, 0.5], ["S", "6c", 0, 0, 0.2295], ["S", "18h", 0.1621, 0.8379, 0.562]], "relaxed_in": "r²SCAN+rVV10", "starting_structure": "a calculated one from the Alexandria database"}, "values": {"sites": {"Cs1": {"Vzz_1e21_V_per_m2": -13.8, "asymmetry": 0.0, "isotope": "133Cs", "quadrupole_coupling_size_MHz": 1.14, "highest_NQR_line_MHz": 0.245}, "Cs2": {"Vzz_1e21_V_per_m2": -15.9, "asymmetry": 0.06, "isotope": "133Cs", "quadrupole_coupling_size_MHz": 1.32, "highest_NQR_line_MHz": 0.283}, "Ce": {"Vzz_1e21_V_per_m2": null}, "Y": {"Vzz_1e21_V_per_m2": 2.27, "asymmetry": 0.0}, "S1": {"Vzz_1e21_V_per_m2": 0.54, "asymmetry": 0.01, "Vzz_axis": "along c", "isotope": "33S", "quadrupole_coupling_size_MHz": 0.898, "highest_NQR_line_MHz": 0.449}, "S2": {"Vzz_1e21_V_per_m2": 1.17, "asymmetry": 0.32, "Vzz_axis": "towards a neighbouring Y", "isotope": "33S", "quadrupole_coupling_size_MHz": 1.97, "highest_NQR_line_MHz": 1.0}}}, "ground_state": {"method": "r²SCAN+rVV10", "program": "dft", "energy_above_hull_meV_per_atom": 7, "magnetic_order": "ferrimagnetic", "kind_of_order_is_decided_in_this_method": false}, "notes_on_the_results": {"notes": ["In 10²¹ V/m², Vzz comes out as +5.69 (asymmetry 0.08) at Ce. That isn't given as a value, since the f shell may be partly filled, and this calculation can't be relied on for which of its orbitals are filled.", "By Löwdin's projections, S1's p orbital along the axis of Vzz holds 1.57 electrons, and the two across it 1.59 each on average; S2's p orbital along the axis of Vzz holds 1.60 electrons, and the two across it 1.59 each on average. These counts move charge from anions to cations, so they compare only between sites with like neighbours, and to about 0.03 electron. In our tests an imbalance of under 0.2 electron followed the gradient poorly.", "The remaining notes are on the crystal's structure and ground state.", "The magnetic order is undecided, since the lowest states are too close to rank with confidence.", "The magnetic order is in doubt, since the runs that ranked the orders may have filled the orbitals differently."]}, "run_times": {"this_property": ["r²SCAN+rVV10 single point with electric field gradients (16 atoms, 128 k-points, spin-polarised): 3.2 min on 16 vCPUs (Intel Xeon).", "r²SCAN+rVV10 single point (16 atoms, 128 k-points, spin-polarised): 3.0 min on 16 vCPUs (Intel Xeon).", "Together these used 99 vCPU-minutes."]}}